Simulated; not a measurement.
{"formula": "TiNb14V", "space_group": "P4/mmm", "property": "orbital make-up of the electronic states", "method": {"name": "r²SCAN, with Löwdin's projections of the states", "program": "our DFT code", "known_error": "In our tests on 61 crystals, our DFT code and VASP agreed within 0.05 eV on a centre and 1 point on a share nine times in ten, but another choice of orbitals often changes a share by 10 to 60% of itself, and typically moves a centre by 0.1 eV, or by 0.3 for an early metal's d and 0.7 for a metal's p."}, "notes": ["Our DFT code projects the states on free atoms' orbitals, made orthogonal by Löwdin's method, and our own script averages over energy, so counts and shares are approximate.", "A shell's centre is the mean energy of the middle 80% of its filled states, over all its element's atoms, and its marks are the means around their 10% and 90% points. Its count includes its share of the bonds, so a formally empty shell has one too.", "Energies are from the Fermi level, and states are counted down to −17 eV. A shell may have gaps between its marks, so its centre is a mean and needn't be a level. Weight in a distant band can pull a mark far out, and the centre too.", "Densities of states are of both spins, and are converged to about 5%, except beside narrow peaks and in dips. Those at the Fermi level are averaged over about 0.1 eV, so beside a steep edge they take in its tail.", "The rest of the states lies in shells that aren't named, such as most elements' outer s, or in no orbital, as between the atoms. Most metals' empty p shells aren't projected on, so their neighbours' counts and shares take in part of that weight.", "The remaining notes are on the crystal's structure and ground state.", "r²SCAN can give a metal moments that are too large, or that the real one lacks, and can choose the wrong order."], "structure": {"cell": {"a": 6.585, "c": 6.555}, "sites": [["Ti", "1a", 0, 0, 0], ["Nb", "1b", 0, 0, 0.5], ["Nb", "1d", 0.5, 0.5, 0.5], ["Nb", "2e", 0, 0.5, 0.5], ["Nb", "2f", 0, 0.5, 0], ["Nb", "8r", 0.252, 0.252, 0.2495], ["V", "1c", 0.5, 0.5, 0]], "relaxed_in": "r²SCAN", "starting_structure": "a calculated one from the Alexandria database"}, "values": {"filled_shells": {"Ti 3d": {"electrons_per_atom": 2.8, "centre_eV": -1.18, "lower_mark_eV": -2.9, "upper_mark_eV": -0.1}, "Nb 4d": {"electrons_per_atom": 4.3, "centre_eV": -1.68, "lower_mark_eV": -3.3, "upper_mark_eV": -0.3}, "V 3d": {"electrons_per_atom": 3.7, "centre_eV": -1.44, "lower_mark_eV": -2.9, "upper_mark_eV": -0.4}}, "states_at_the_fermi_level_per_eV_per_atom": 1.28, "mean_states_per_eV_per_atom_in_ranges_from_the_fermi_level": {"−1.5 to 0 eV": 1.48, "−0.3 to 0 eV": 1.48, "0 to 0.3 eV": 1.19, "0 to 1.5 eV": 0.71}, "shares_at_the_fermi_level_percent": {"Nb 4d": 72, "Ti 3d": 10, "V 3d": 4, "the rest": 14}, "states_at_the_fermi_level_per_eV_per_atom_of_its_element": {"Ti 3d": 2.01, "Nb 4d": 1.06, "V 3d": 0.8}}, "ground_state": {"method": "r²SCAN", "program": "our DFT code", "energy_above_hull_meV_per_atom": 22, "magnetic_order": "antiferromagnetic"}, "notes_on_the_results": {"notes": ["Within 1.5 eV of the Fermi level the density of states, per eV and atom and averaged over about 0.1 eV, is highest (1.84) at −1.35 eV. It stays above half of that from −1.78 to +0.42 eV, which reaches beyond those 1.5 eV. Within 1.5 eV of the Fermi level it is lowest (0.44) at +1.00 eV."]}, "run_times": {"this_property": ["Our DFT code, r²SCAN single point with density of states (32 atoms, 6×6×6 k-mesh, 10×10×10 k-mesh for the density of states, spin-polarised): 5.0 min on 16 vCPUs (AMD EPYC)."]}}